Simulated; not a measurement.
{"formula": "CuB2S4O16", "space_group": "P-1", "property": "orbital make-up of the electronic states", "method": {"name": "r²SCAN, with Löwdin's projections of the states", "program": "our DFT code", "known_error": "In our tests on 61 crystals, our DFT code and VASP agreed within 0.05 eV on a centre and 1 point on a share nine times in ten, but another choice of orbitals often changes a share by 10 to 60% of itself, and typically moves a centre by 0.1 eV, or by 0.3 for an early metal's d and 0.7 for a metal's p."}, "notes": ["Our DFT code projects the states on free atoms' orbitals, made orthogonal by Löwdin's method, and our own script averages over energy, so counts and shares are approximate.", "A shell's centre is the mean energy of the middle 80% of its filled states, over all its element's atoms, and its marks are the means around their 10% and 90% points. Its count includes its share of the bonds, so a formally empty shell has one too.", "Energies are from the valence-band top, and states are counted down to −12 eV. A shell may have gaps between its marks, so its centre is a mean and needn't be a level. Weight in a distant band can pull a mark far out, and the centre too.", "The shares of the highest filled and the lowest empty state are means over any states that are degenerate with them. Those within 0.3 eV can differ, since a flatter band nearby can outweigh that state.", "The rest of the states lies in shells that aren't named, such as most elements' outer s, or in no orbital, as between the atoms. Most metals' empty p shells aren't projected on, so their neighbours' counts and shares take in part of that weight.", "The remaining notes are on the crystal's structure and ground state.", "r²SCAN can choose the wrong magnetic order, or give one to a crystal that really has none."], "caution": "Some of these results are doubtful; see the notes after them.", "values": {"filled_shells": {"Cu 3d": {"electrons_per_atom": 9.2, "centre_eV": -1.68, "lower_mark_eV": -4.5, "upper_mark_eV": -0.4}, "B 2p": {"electrons_per_atom": 1.1, "centre_eV": -8.36, "lower_mark_eV": -11.1, "upper_mark_eV": -4.0}, "S 3p": {"electrons_per_atom": 1.3, "centre_eV": -7.1, "lower_mark_eV": -10.1, "upper_mark_eV": -3.2}, "O 2p": {"electrons_per_atom": 4.8, "centre_eV": -3.7, "lower_mark_eV": -8.5, "upper_mark_eV": -1.0}}, "shares_within_0.3_eV_of_the_valence_band_top_percent": {"Cu 3d": 78, "O 2p": 15, "the rest": 6}, "shares_within_0.3_eV_of_the_conduction_band_bottom_percent": {"Cu 3d": 70, "O 2p": 22, "S 3p": 2, "the rest": 7}, "shares_of_the_highest_filled_state_percent": {"Cu 3d": 75, "O 2p": 19, "the rest": 5}, "shares_of_the_lowest_empty_state_percent": {"Cu 3d": 70, "O 2p": 21, "S 3p": 1, "the rest": 7}, "other_spins_edge_below_the_valence_band_top_eV": 0.43, "other_spins_edge_above_the_conduction_band_bottom_eV": 4.66, "top_and_bottom_have_opposite_spins": false}, "structure": {"cell": {"a": 5.309, "b": 7.207, "c": 7.932, "alpha": 73.2, "beta": 70.86, "gamma": 85.66}, "sites": [["Cu", "1a", 0, 0, 0], ["B", "2i", 0.0985, 0.2752, 0.4644], ["S", "2i", 0.0918, 0.4208, 0.7501], ["S", "2i", 0.2815, 0.9918, 0.2945], ["O", "2i", 0.0909, 0.0721, 0.1967], ["O", "2i", 0.0818, 0.7349, 0.1046], ["O", "2i", 0.1076, 0.4229, 0.2923], ["O", "2i", 0.1795, 0.7942, 0.4336], ["O", "2i", 0.215, 0.3554, 0.5731], ["O", "2i", 0.282, 0.1203, 0.4174], ["O", "2i", 0.299, 0.4906, 0.7921], ["O", "2i", 0.4522, 0.033, 0.8125]], "relaxed_in": "r²SCAN", "starting_structure": "a measured one from the Crystallography Open Database"}, "ground_state": {"method": "r²SCAN", "program": "our DFT code", "energy_above_hull_meV_per_atom": 0, "magnetic_order": "ferromagnetic", "kind_of_order_is_decided_in_this_method": false}, "notes_on_the_results": {"notes": ["What a shell has below the lowest energy that is counted, as in the 2s bands of N, O and F, is left out, so its count can be short. That limit may run through a band here, so the marks and centres of B 2p and S 3p may depend on it.", "The remaining notes are on the crystal's structure and ground state.", "The magnetic order is undecided, since the lowest states are too close to rank with confidence.", "Without a U, the gap in r²SCAN of a compound with moments on an open d shell can be several times too narrow."]}, "run_times": {"this_property": ["Our DFT code, r²SCAN single point with density of states (23 atoms, 80 k-points, 704-point k-mesh for the density of states, spin-polarised): 2.5 min on 16 vCPUs (AMD EPYC)."]}}